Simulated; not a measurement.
{"formula": "Tl2U3WO12", "space_group": "P-1", "property": "band gap", "method": {"name": "HSE06, without phonons or spin–orbit coupling", "program": "dft", "known_error": "We have no test on such magnets, and in our tests on four magnetic dioxides of actinides HSE06 missed the measured gap by 0.3 eV on average."}, "notes": ["Whether the gap is direct is judged in the zone of the magnetic cell, which is twice as large as the crystal's primitive cell and folds its bands.", "Spin–orbit coupling, which is left out, may narrow this gap.", "In our tests on 202 insulators with thallium, it took 0.15 eV off the gap in the median, and up to 1.0.", "The remaining notes are on the crystal's structure and ground state.", "The ground state's moments on uranium are the spins alone, without the orbital moments that spin–orbit coupling brings. The real moments on uranium, and their order, may be quite different, or they may vanish.", "r²SCAN+U can choose the wrong magnetic order, or give one to a crystal that really has none.", "With a U, an order of the d orbitals can distort a crystal far more than it really does."], "caution": "The crystal's structure or ground state is in some doubt; see the notes after the results.", "values": {"band_gap_eV": 2.86, "gap_type": "direct", "least_direct_gap_eV": 2.86, "band_gap_with_spin_orbit_eV": null, "sizes_of_the_largest_moments_within_atomic_spheres_μB": {"U": 0.89}}, "structure": {"cell": {"a": 7.716, "b": 7.734, "c": 7.744, "alpha": 61.52, "beta": 61.14, "gamma": 62.12}, "sites": [["Tl", "2i", 0.1847, 0.6953, 0.4644], ["U", "1a", 0, 0, 0], ["U", "1e", 0.5, 0.5, 0], ["U", "1f", 0.5, 0, 0.5], ["W", "1d", 0.5, 0, 0], ["O", "2i", 0.1777, 0.0623, 0.6807], ["O", "2i", 0.1974, 0.675, 0.0765], ["O", "2i", 0.2117, 0.0476, 0.0655], ["O", "2i", 0.4431, 0.9404, 0.2898], ["O", "2i", 0.446, 0.3242, 0.3112], ["O", "2i", 0.4492, 0.2857, 0.9406]], "relaxed_in": "r²SCAN+U (U = 1 eV on uranium and 3 eV on W)", "starting_structure": "a calculated one from the Alexandria database"}, "ground_state": {"method": "r²SCAN+U", "program": "dft", "energy_above_hull_meV_per_atom": 49, "band_gap_eV": 1.54, "band_gap_with_spin_orbit_eV": 1.22, "magnetic_order": "antiferromagnetic"}, "notes_on_the_results": {"notes": ["HSE06 with spin–orbit coupling isn't set up here for magnets. The change that the coupling makes in r²SCAN+U would leave a gap of 2.54 eV, but what it does to this partly filled shell there needn't hold in HSE06.", "The remaining notes are on the crystal's structure and ground state.", "The crystal's relaxation began in space group R-3m with 18 atoms in the primitive cell, and didn't keep that symmetry.", "The ground state's band edges weren't searched for again with spin–orbit coupling, so its gap with that may be too wide."]}, "run_times": {"this_property": ["HSE06 single point with band energies, 2 runs (36 atoms, 12 k-points, bands at 6 k-points, spin-polarised): 18 to 25 min each on 32 vCPUs (Intel Xeon).", "PBEsol+U single point, 2 runs (36 atoms, 4 k-points, spin-polarised): 70 to 92 s each on 4 vCPUs (Intel Xeon).", "PBEsol+U search for the lowest filling of the orbitals (36 atoms, 4 k-points, spin-polarised, light settings): 3.9 min on 4 vCPUs (Intel Xeon).", "Together these used 24 vCPU-hours."]}}